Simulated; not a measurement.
{"material": "monolayer HfS₂ on Ni(110)", "family": "contacts to monolayer semiconductors", "design": {"channel": "HfS2", "contact": "Ni", "face": "(110)"}, "method": "r²SCAN+rVV10 with PAW at 420 eV and 0.1 eV of Gaussian smearing relaxes one sheet on a slab at least 6.5 Å thick, from a structure that the learned potential PET-MAD has chosen and relaxed. A metal's values are the mean of two thicknesses. The free sheet's band edges are HSE06's, with spin–orbit shifts from r²SCAN in VASP.", "check_against_measurements": {"summary": "Against published spectra of 18 monolayers on clean conductors (such as those of Bruix et al.), hole barriers were 0.20 eV off (root mean square, and 0.64 at worst), and the change from one channel to another 0.13 eV off, while three monolayer transistors' electron barriers (Xing et al. and Liu et al.) were 0.16 to 0.63 eV under the calculated ones. The change from one contact to another is much less sure: in those spectra it was 0.23 eV off, no better than predicting no change (0.20), and in devices, mostly of thicker flakes that were calculated as one sheet, it was 0.34 eV off against 0.42, a gain that rests on one laboratory's series, with only 5 of 14 large calculated changes measured at half their size or more. One more measured contact gave no result, as its relaxation didn't settle. A later comparison, with one spectrum each of MoSSe, WSSe, PtTe₂, phosphorene, arsenene and PbI₂ (such as that of Sakano et al.), was worse: their hole barriers were 0.38 eV off (0.73 for phosphorene), and a change of channel 0.41 eV, against 0.73 for predicting none. Beyond those, only the dichalcogenides of Mo and W, PtSe₂, InSe and GaSe were compared. The other properties, the metallic compounds and most of the other contacts weren't.", "properties": {"electron barrier": {"bar": "missed, with an error of 0.23 eV in a change of contact in spectra, against 0.20 for predicting no change, though it met the bar in devices and, over all the spectra, for a change of channel", "least_change_taken_as_resolved": "0.45 eV"}, "hole barrier": {"bar": "missed, with an error of 0.23 eV in a change of contact in spectra, against 0.20 for predicting no change, though it met the bar in devices and, over all the spectra, for a change of channel", "least_change_taken_as_resolved": "0.45 eV"}}, "failed": {"a barrier's change between two contacts, against spectra": "an error in a change of 0.23 eV, against a bar of 0.40 and 0.20 for predicting no change, though it beat that against devices"}}, "no_result": "The electrons did not reach self-consistency.", "run_times": ["starting structure from the learned potential PET-MAD, 2 runs (111 to 123 atoms): 153 to 174 s each on 16 vCPUs (AMD EPYC).", "r²SCAN+rVV10 relaxation in our DFT code, 2 runs (111 to 123 atoms): 1,694 to 5,802 s each on 60 vCPUs (AMD EPYC, Intel Xeon).", "a step, with no result: 2,962 s on 60 vCPUs (AMD EPYC).", "r²SCAN+rVV10 single point in our DFT code (111 atoms): 3,876 s on 60 vCPUs (AMD EPYC)."]}